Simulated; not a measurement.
{"formula": "MoRhIr2", "space_group": "Amm2", "property": "Bader charges", "method": {"name": "r²SCAN, with Bader's analysis of the density", "program": "our DFT code", "known_error": "In our tests on over 100 crystals, our DFT code's and VASP's mean charges of an element differed by 0.01 e in the median, and by about 0.3 e at most, in perchlorates, where our DFT code's match a calculation with all the electrons."}, "notes": ["A Bader charge is not an oxidation state: in a salt it's usually smaller, and in an alloy it also counts how the atoms share the space.", "Our own script averages the atoms' charges, and gives any maximum of the density on a bond between two like atoms of a non-metal or metalloid to those atoms.", "Electrons between the atoms, as in an electride, count as an atom's unless the density has a maximum there.", "The values leave out spin–orbit coupling."], "values": {"mean_charges_e": {"Mo": 1.16, "Rh": -0.22, "Ir": -0.47}, "mean_basin_volumes_Å3": {"Mo": 11.9, "Rh": 13.9, "Ir": 15.6}}, "structure": {"cell": {"a": 4.373, "b": 5.483, "c": 9.512}, "sites": [["Mo", "2a", 0, 0, 0], ["Mo", "2b", 0.5, 0, 0.3346], ["Rh", "4d", 0, 0.2492, 0.2508], ["Ir", "2a", 0, 0, 0.5016], ["Ir", "2b", 0.5, 0, 0.8342], ["Ir", "4e", 0.5, 0.249, 0.5855]], "relaxed_in": "r²SCAN", "starting_structure": "a calculated one from the Open Quantum Materials Database"}, "ground_state": {"method": "r²SCAN", "program": "our DFT code", "energy_above_hull_meV_per_atom": 0, "magnetic_order": "none"}, "run_times": {"this_property": ["Our DFT code, r²SCAN single point with Bader charges (8 atoms, 768 k-points): 45 s on 4 vCPUs (AMD EPYC)."]}}